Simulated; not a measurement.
{"material": "amorphous Si₇₆Ta₁₇Y₇ oxide", "family": "silicate, aluminate and oxynitride glasses", "design": {"Al": 0, "Mg": 0, "Sr": 0, "La": 0, "Y": 7, "Sc": 0, "Ta": 17, "Ti": 0, "nitrogen": 0}, "nominal_atomic_percent": {"Si": 24.92, "Ta": 5.57, "Y": 2.29, "O": 67.21}, "method": "A learned potential (a NEP fitted to r²SCAN) cooled 16 melts of about 401 atoms from 3957 K at 7 K/ps in LAMMPS. Anions were kept from pairing in the melts, and any percentage of N in the name is of the anions. The densities and neighbours are the potential's, at 300 K, over the 16 that stayed amorphous. The mean coordination counts the anions around a cation, which lie within 2.1 Å of Si, 2.6 Å of Ta and 3 Å of Y. The neighbours are counted in the same way. The rest are means over small cells, which the potential quenched faster. r²SCAN in the DFT code relaxed the atoms without spin, in a cell whose volume the potential had set, and HSE06 was run on the result. A gap lies between a cell's highest filled and lowest empty levels at Γ, so tail and defect states count. The formation energy is from the elements' crystals and O₂ and N₂ molecules, with no correction. The quench is many orders of magnitude faster than any real melt's, and the glass has no hydrogen or pores, so a deposited film may be denser or lighter. This composition may crystallise or unmix when it is really melted.", "check_against_measurements": {"summary": "This method's density was compared with 56 measurements on bulk silicate, aluminate and oxynitride glasses, of which 23 were new after the potential's last refit. It was 4% low on average and 11% low at worst, in the only glass with Ta, and a change between two glasses was off by 3.7% (root mean square). Only one glass had Ti, and every one with nitrogen also had Mg, Sr, Sc, Y or La. The number density is the same quantity over the known mean mass, so it has the same errors. No deposited film was compared, and nor was any gap, formation energy or coordination number.", "properties": {"density": {"bar": "met", "least_change_taken_as_resolved": "8%"}, "number density": {"bar": "met", "least_change_taken_as_resolved": "8%"}}}, "density_g_per_cm3": {"mean": 3.205, "standard_error": 0.017}, "atoms_per_nm3": {"mean": 64.581, "standard_error": 0.313}, "mean_coordination": {"mean": 4.332, "standard_error": 0.008}, "formation_energy_ev_per_atom": {"mean": -2.958, "standard_error": 0.008}, "r2scan_gap_ev": {"mean": 4.354, "standard_error": 0.15}, "hse06_gap_ev": {"mean": 5.527, "standard_error": 0.158}, "each_glass_density_g_per_cm3": [3.274, 3.215, 3.151, 3.257, 3.157, 3.322, 3.043, 3.181, 3.274, 3.193, 3.273, 3.214, 3.221, 3.195, 3.148, 3.165], "neighbours": {"Si": {"O": {"number": 4.001, "distance_angstrom": 1.626}}, "Ta": {"O": {"number": 5.151, "distance_angstrom": 1.953}}, "Y": {"O": {"number": 5.932, "distance_angstrom": 2.349}}}, "small_cells": {"asked": 6, "relaxed": 6, "with_hse06": 6, "whose_relaxation_ended_early": 0, "with_crystalline_order": 0}, "run_times": ["a learned potential's quench at 7 K/ps in LAMMPS, 4 melts to a run, 4 runs (402 to 403 atoms): 3,101 to 4,775 s each on 4 vCPUs (AMD EPYC).", "a learned potential's quench of 6 small cells in LAMMPS (79 atoms): 196 s on 4 vCPUs (AMD EPYC).", "r²SCAN relaxation, 6 runs (79 to 80 atoms): 32 to 94 s each on 16 vCPUs (AMD EPYC, Intel Xeon).", "r²SCAN single point, 6 runs (79 to 80 atoms): 6 to 13 s each on 16 vCPUs (AMD EPYC, Intel Xeon).", "HSE06 single point, 6 runs (79 to 80 atoms): 12 to 25 s each on 16 vCPUs (AMD EPYC, Intel Xeon)."]}